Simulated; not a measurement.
{"formula": "LiGaCrO4", "space_group": "C2/c", "property": "magnetic ground state among collinear orders", "method": {"name": "r²SCAN+U (U = 1 eV on Cr)", "program": "dft", "known_error": "On oxides and halides with a U in our tests, it told rightly whether a magnet has a net moment or is an antiferromagnet in 158 of 184, missed measured ordered moments by 0.3 μB on average, and gave an order to 10 of 11 that really have none. Its competing phases and elements may have used any of our builds. Put on one zero, their energies agreed within 0.13 meV per atom in nine of ten, but about one magnetic run in fifty ended in another state."}, "notes": ["The moments are spins alone, and a site's is that within a sphere whose radius is about 0.4 of its atom's shortest bond.", "A label such as O1 counts that element's sites, in the structure's order.", "With a U, an order of the d orbitals can distort a crystal far more than it really does."], "caution": "Some of these results are doubtful; see the notes after them.", "structure": {"cell": {"a": 8.174, "b": 8.212, "c": 5.797, "beta": 134.28}, "sites": [["Li", "4e", 0, 0.3704, 0.25], ["Ga", "4c", 0.25, 0.25, 0], ["Cr", "4a", 0, 0, 0], ["O", "8f", 0.0091, 0.2318, 0.5323], ["O", "8f", 0.2194, 0.0061, 0.9741]], "relaxed_in": "r²SCAN+U (U = 1 eV on Cr)", "starting_structure": "a calculated one from the Alexandria database"}, "values": {"magnetic_order": "ferromagnetic", "kind_of_order_is_decided_in_this_method": true, "net_moment_μB_per_formula_unit": 2.0, "magnetisation_T": 0.33, "site_moments_μB": {"Cr": 1.75, "O1": -0.04}, "list_of_orders": [{"order": "parallel spins", "energy_meV_per_magnetic_atom": 0}, {"order": "spins opposed in none of the Cr–Cr pairs at 2.90 Å, half at 5.04 Å and 1/3 at 5.84 Å", "energy_meV_per_magnetic_atom": 3.4}, {"order": "spins opposed in none of the Cr–Cr pairs at 2.90 Å, half at 5.04 Å and 2/3 at 5.84 Å", "energy_meV_per_magnetic_atom": 3.6}, {"order": "spins opposed in none of the Cr–Cr pairs at 2.90 Å, all at 5.04 Å and 2/3 at 5.84 Å", "energy_meV_per_magnetic_atom": 6.8}, {"order": "spins opposed in all of the Cr–Cr pairs at 2.90 Å, none at 5.04 Å and 2/3 at 5.84 Å", "energy_meV_per_magnetic_atom": 12.5}]}, "ground_state": {"method": "r²SCAN+U", "program": "dft", "energy_above_hull_meV_per_atom": 96}, "notes_on_the_results": {"notes": ["By their coarse meshes of k-points, the list's energies can be several meV off.", "The crystal's relaxation began in space group Imma with 14 atoms in the primitive cell, and didn't keep that symmetry.", "This is the lowest state found from 12 collinear starts. The list's distances and energies, per Cr, are from rougher runs with fewer k-points, on the structure relaxed from parallel spins. With the two compared states relaxed and with the full k-points, the best other state (spins opposed in none of the pairs at 2.90 Å, half at 5.04 Å and 2/3 at 5.84 Å) lies 3.6 meV per Cr higher. The list leaves out further states, from +7.0 up.", "The electrons with a U may settle in several states, and this is the lowest that a search found in this cell. The orbitals with a U have less symmetry than the starting structure, and the atoms were free to follow.", "In our tests on oxides of tetravalent or pentavalent Cr, so narrow a gap in r²SCAN with a U was typically a quarter of HSE06's. So it may be several times too narrow, though the only one that we could set against measurement was too wide."]}}